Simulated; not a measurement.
{"formula": "CaPt3P", "space_group": "P4mm", "property": "Bader charges", "method": {"name": "r²SCAN, with Bader's analysis of the density", "program": "our DFT code", "known_error": "In our tests on over 100 crystals, our DFT code's and VASP's mean charges of an element differed by 0.01 e in the median, and by about 0.3 e at most, in perchlorates, where our DFT code's match a calculation with all the electrons."}, "notes": ["Sites are numbered by element in the order of the structure's list, and are given only where an element's atoms differ by 0.05 e or more.", "A Bader charge is not an oxidation state: in a salt it's usually smaller, and in an alloy it also counts how the atoms share the space.", "Our own script averages the atoms' charges, and gives any maximum of the density on a bond between two like atoms of a non-metal or metalloid to those atoms.", "Electrons between the atoms, as in an electride, count as an atom's unless the density has a maximum there.", "The values leave out spin–orbit coupling."], "structure": {"cell": {"a": 4.013, "c": 5.423}, "sites": [["Ca", "1a", 0, 0, 0], ["Pt", "1b", 0.5, 0.5, 0.1406], ["Pt", "2c", 0.5, 0, 0.5049], ["P", "1b", 0.5, 0.5, 0.7335]], "relaxed_in": "r²SCAN", "starting_structure": "a calculated one, made by putting other elements into a structure from the Materials Project or the Crystallography Open Database and relaxing it with the learned potential PET-OMat"}, "values": {"mean_charges_e": {"Ca": 1.46, "Pt": -0.54, "P": 0.17}, "charges_of_unlike_sites_e": {"Pt1": -0.82, "Pt2": -0.4}, "mean_basin_volumes_Å3": {"Ca": 12.4, "Pt": 20.5, "P": 13.4}}, "ground_state": {"method": "r²SCAN", "program": "our DFT code", "energy_above_hull_meV_per_atom": 0, "magnetic_order": "none"}, "run_times": {"this_property": ["Our DFT code, r²SCAN single point with Bader charges (5 atoms, 972 k-points): 16 s on 4 vCPUs (AMD EPYC)."]}}